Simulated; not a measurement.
{"formula": "Ca8Bi3Sb3", "space_group": "C2", "property": "lattice thermal conductivity", "of": {"temperature_K": 300}, "method": {"name": "the phonons' Boltzmann equation with three-phonon, four-phonon and isotope scattering but none by electrons, and wave-like tunnelling between branches, on forces from r²SCAN+rVV10", "program": "The DFT code, phono3py 4.13 and FourPhonon 1.3, with our own scripts for the force constants", "known_error": "In our test on six metals, against the lattice's part in published calculations that have the electrons' scattering, three came within 15% and three were about 2 to 4 times too high, and four carbides and nitrides that we checked for their high values were 4 to 9 times too high."}, "notes": ["Bi and Sb are ordered here on sites with like surroundings, over which a real sample may mix them at random. The conductivity is the ordered model's. Scattering by disorder is left out, so the disordered alloy's may be several times lower, above all where it mixes unlike masses.", "The conductivity is a mean over directions, for the perfect lattice as it is at 0 K, whether or not that survives to this temperature.", "The force constants were fitted to the forces in 142 randomly displaced supercells, without the long-range forces of Born charges, which need a gap.", "The strongest bonds set the cubic forces' share, which says little of a loosely held atom.", "The carriers' medians are weighted by the heat that each mode carries, and that of the free path needn't be the product of the other two. These medians follow whichever modes still carry the heat, so more scattering can raise them.", "Branches are counted from the lowest at each wavevector.", "The phonons' mesh has 490 wavevectors, and a listed mode's share of the heat is that of all its equivalent wavevectors together. The modes nearest Γ also stand for the longer waves that the mesh misses, so their shares, and those of the lowest frequencies, depend on the mesh.", "Tunnelling between branches is in the conductivity, and is left out of the shares of the heat and of the medians.", "An element's sites are numbered in the order in which the structure lists them.", "The heat capacity and the diffusivity too are the vibrations' alone.", "The supercells' electrons are smeared by 0.2 eV, which weakens any anomaly that comes from the Fermi surface.", "Wavevectors q are in the reciprocal axes of the conventional cell.", "The vibrations are calculated without spin–orbit coupling, which can shift them with such heavy atoms."], "caution": "The crystal's structure or ground state is in some doubt; see the notes after the results.", "structure": {"cell": {"a": 13.419, "b": 9.494, "c": 9.485, "beta": 134.61}, "sites": [["Ca", "4c", 0.0762, 0, 0.2574], ["Ca", "4c", 0.0777, 0.6471, 0.4029], ["Ca", "4c", 0.1699, 0.2442, 0.7416], ["Ca", "4c", 0.177, 0.3925, 0.1054], ["Bi", "2a", 0, 0.7001, 0], ["Bi", "4c", 0.249, 0.5681, 0.8769], ["Sb", "2b", 0, 0.9428, 0.5], ["Sb", "4c", 0.1241, 0.3235, 0.3746]], "relaxed_in": "r²SCAN+rVV10", "starting_structure": "a guess, made by putting other elements into another crystal's structure, and relaxing or resizing it with learned potentials"}, "values": {"conductivity_W_per_m_K": 1.0, "conductivity_by_axis_W_per_m_K": {"a": 1.0, "b": 0.99, "c": 1.0}, "isotopically_pure_conductivity_W_per_m_K": 1.0, "conductivity_in_100_nm_grains_W_per_m_K": 0.8, "conductivity_by_axis_within_one_100_nm_grain_W_per_m_K": {"a": 0.82, "b": 0.79, "c": 0.8}, "frequency_below_which_heat_is_carried_in_100_nm_grains_cm-1": {"50%": 34, "90%": 80}, "percent_of_heat_by_the_lowest_three_branches_in_100_nm_grains": 76, "lattice_thermal_diffusivity_mm2_per_s": 0.77, "isochoric_heat_capacity_MJ_per_m3_K": 1.31, "heat_carriers": {"median_free_path_nm": 21, "median_speed_km_per_s": 1.8, "median_lifetime_ps": 9.5, "percent_of_heat_capacity_that_carries_half_the_heat": 0.81}, "frequency_below_which_heat_is_carried_cm-1": {"50%": 30, "90%": 71}, "percent_of_heat_by_frequency_cm-1": {"0 to 20": 22, "20 to 40": 48, "40 to 60": 18, "60 to 80": 5, "80 to 100": 2, "100 to 120": 0, "120 to 140": 1, "140 to 160": 3, "over 160": 2}, "percent_of_heat_by_branch": {"1": 26, "2": 26, "3": 30, "4": 2, "5": 1, "6": 1, "7 to 42": 14}, "modes_that_carry_the_most_heat": [{"branch": 3, "at": "q = (0, 1/7, 1/7)", "equivalent_wavevectors": 4, "frequency_cm-1": 29, "speed_km_per_s": 3.2, "lifetime_ps": 22, "percent_of_heat": 3.3}, {"branch": 3, "at": "q = (1/5, 1/7, −1/7)", "equivalent_wavevectors": 4, "frequency_cm-1": 26, "speed_km_per_s": 3.3, "lifetime_ps": 22, "percent_of_heat": 3.2}, {"branch": 3, "at": "q = (1/5, 1/7, 0)", "equivalent_wavevectors": 4, "frequency_cm-1": 30, "speed_km_per_s": 3.2, "lifetime_ps": 16, "percent_of_heat": 2.4}, {"branch": 3, "at": "q = (0, 0, 1/7)", "equivalent_wavevectors": 2, "frequency_cm-1": 24, "speed_km_per_s": 3.3, "lifetime_ps": 21, "percent_of_heat": 2.2}, {"branch": 3, "at": "q = (0, 1/7, 0)", "equivalent_wavevectors": 2, "frequency_cm-1": 20, "speed_km_per_s": 3.8, "lifetime_ps": 20, "percent_of_heat": 2.1}, {"branch": 3, "at": "q = (1/5, 0, −1/7)", "equivalent_wavevectors": 2, "frequency_cm-1": 21, "speed_km_per_s": 3.7, "lifetime_ps": 20, "percent_of_heat": 2.1}, {"branch": 3, "at": "q = (1/5, 0, 0)", "equivalent_wavevectors": 2, "frequency_cm-1": 26, "speed_km_per_s": 3.6, "lifetime_ps": 14, "percent_of_heat": 1.8}, {"branch": 1, "at": "q = (1/5, 1/7, −1/7)", "equivalent_wavevectors": 4, "frequency_cm-1": 14, "speed_km_per_s": 2.1, "lifetime_ps": 28, "percent_of_heat": 1.6}], "heat_capacity_weighted_anharmonic_linewidth_percent_of_frequency": 2.7, "cubic_forces_at_classical_thermal_displacements_percent_of_harmonic": 21, "four_phonon_percent_of_heat_carrying_phonons_scattering": 6, "tunnelling_percent_of_conductivity": 14}, "ground_state": {"method": "r²SCAN+rVV10", "program": "dft", "energy_above_hull_meV_per_atom": 15, "magnetic_order": "none"}, "notes_on_the_results": {"notes": ["In r²SCAN+rVV10 the crystal has no gap, or one of under 0.1 eV. Heat that electrons carry, which is most of a good metal's, is left out, and so is their scattering of phonons. In our test, InAs, InSb and black phosphorus, whose calculated gaps are under 0.1 eV, came within 13% of their measured conductivities. Cu, TiC and θ-TaN came within 15% of the lattice's part in published calculations that have that scattering, but W was 4 times as high. Al was about 2 to 3.5 times as high as published even without it. TiN, HfN, TaC and NbC, which were checked for their high values, were 4 to 9 times as high as published lattice parts.", "The conductivity would be 5% higher without four-phonon scattering, and unchanged in the relaxation-time approximation.", "Our own correction for the longest sound waves, which phono3py's mesh samples poorly, gives 12% of the conductivity.", "The grains' walls are taken to scatter every phonon. The conductivity in grains includes 0.14 W/(m K) of tunnelling, which was calculated again with the walls' scattering added to the modes' widths. The values by axis within one grain include tunnelling.", "Tunnelling isn't calculated again for the mean values without four-phonon scattering and with one isotope of each element, but is held at 0.14 W/(m K).", "By the fitted force constants, the lowest optical mode at Γ is 57 cm⁻¹, with 82% of its kinetic energy on Bi (54% on Bi1 and 27% on Bi2) and 15% on Ca; and the lowest mode of the waves that double the cell, at q = (1/2, 1/2, 1/2), is 37 cm⁻¹, with 68% of its kinetic energy on Bi (55% on Bi2 and 13% on Bi1), 19% on Ca and 13% on Sb (13% on Sb2). Under 40 cm⁻¹ the fit can be off by tens of cm⁻¹, and can hide a weak instability. A mode can be low because its atoms are heavy, so these shares needn't show which atom is held most loosely.", "A separate calculation of its harmonic spectrum, by frozen waves, found no imaginary mode at its own wavevectors.", "The remaining notes are on the crystal's structure and ground state.", "Spin–orbit coupling takes the ground state's density of states at the Fermi level from 0.66 to 0.43 per eV per atom. So large a change may come from a sharp peak, and is then unreliable."]}, "run_times": {"this_property": ["Drawing of randomly displaced supercells: 2 s on 4 vCPUs (Intel Xeon).", "r²SCAN+rVV10 single point, 146 runs: from 23 s (42 atoms, 12 k-points) to 4.2 min (70 atoms, 30 k-points) on 16 vCPUs (Intel Xeon), summing to 2.5 h.", "phono3py and FourPhonon, phonon Boltzmann transport with three-phonon scattering and randomly sampled four-phonon processes, after a fit of force constants to given forces (14 atoms, 490 three-phonon q-points): 7.1 min on 16 vCPUs (Intel Xeon).", "Together these used 43 vCPU-hours."]}}